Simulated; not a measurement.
{"formula": "BiNb2O6", "space_group": "C2/m", "property": "electric field gradients and quadrupole couplings", "method": {"name": "r²SCAN", "program": "dft", "known_error": "In our tests on 74 crystals, none a known magnet or with a U, 83 quadrupole couplings lay typically 10% from the measured ones, but small ones can be far off, and in four salts with nearly degenerate d orbitals Fe's Mössbauer splittings were mostly 1.6 to 3 times too large."}, "notes": ["The gradients are for atoms at rest. Vzz is the tensor's principal value of largest size. A coupling is the size of eQVzz/h, for the isotope's tabulated quadrupole moment Q (Stone, IAEA, INDC(NDS)-0833, 2021, and for Bi arXiv:2503.19488). A site's number counts its element's sites in the structure's order. The gradients are calculated with harder PAW data than usual, which can change the gradients at elements other than Bi by about a tenth.", "Spin–orbit coupling is left out, which can move the gradients at and beside Bi. In our tests it moved some heavy elements' by next to nothing, and Bi's in Bi₂Se₃ by over half.", "The gradients are those of the magnetic state, whose order, uneven filling of the orbitals or slight distortion can give a site a gradient or an asymmetry that the structure's symmetry forbids. Where it makes a site's atoms differ, the largest is given. An NQR line leaves out the hyperfine field of that order, which would split it.", "The remaining notes are on the crystal's structure and ground state.", "Without a U, r²SCAN can turn an insulating oxide or halide with moments into a metal.", "r²SCAN can give a metal moments that are too large, or that the real one lacks, and can choose the wrong order."], "caution": "Some of these results are doubtful; see the notes after them.", "values": {"sites": {"Bi": {"Vzz_1e21_V_per_m2": 18.7, "asymmetry": 0.42, "Vzz_axis": "along c (towards a neighbouring O)", "isotope": "209Bi", "quadrupole_coupling_size_MHz": 190, "highest_NQR_line_MHz": 31.3}, "Nb": {"Vzz_1e21_V_per_m2": 4.76, "asymmetry": 0.12, "isotope": "93Nb", "quadrupole_coupling_size_MHz": 36.8, "highest_NQR_line_MHz": 6.13}, "O1": {"Vzz_1e21_V_per_m2": 2.34, "asymmetry": 0.42, "isotope": "17O", "quadrupole_coupling_size_MHz": 1.45, "highest_NQR_line_MHz": 0.42}, "O2": {"Vzz_1e21_V_per_m2": -2.38, "asymmetry": 0.88, "isotope": "17O", "quadrupole_coupling_size_MHz": 1.47, "highest_NQR_line_MHz": 0.398}, "O3": {"Vzz_1e21_V_per_m2": 2.11, "asymmetry": 0.65, "isotope": "17O", "quadrupole_coupling_size_MHz": 1.31, "highest_NQR_line_MHz": 0.366}}}, "structure": {"cell": {"a": 10.084, "b": 3.889, "c": 7.254, "beta": 115.85}, "sites": [["Bi", "2a", 0, 0, 0], ["Nb", "4i", 0.179, 0, 0.6185], ["O", "4i", 0.0197, 0, 0.6867], ["O", "4i", 0.2888, 0, 0.4186], ["O", "4i", 0.3439, 0, 0.8797]], "relaxed_in": "r²SCAN", "starting_structure": "a calculated one from the Alexandria database"}, "ground_state": {"method": "r²SCAN", "program": "dft", "energy_above_hull_meV_per_atom": 115, "magnetic_order": "antiferromagnetic"}, "notes_on_the_results": {"notes": ["By Löwdin's projections, Bi's p orbital along the axis of Vzz holds 0.46 electrons, and the two across it 0.52 each on average. These counts move charge from anions to cations, so they compare only between sites with like neighbours, and to about 0.03 electron. In our tests an imbalance of under 0.2 electron followed the gradient poorly.", "At Nb, O1, O2 and O3, a coarser mesh of k-points may change the gradient by up to a quarter, or by 0.04 × 10²¹ V/m² where it is small.", "Where the asymmetry is near 1, Vzz's sign and axis say little.", "The remaining notes are on the crystal's structure and ground state.", "Spin–orbit coupling takes the ground state's density of states at the Fermi level from 0.13 to 0.23 per eV per atom.", "The moments vanish in a run with spin–orbit coupling, so the magnetic order that is given may exist only without it."]}, "run_times": {"this_property": ["r²SCAN single point with electric field gradients, 2 runs (18 atoms, spin-polarised, 800 eV cutoff): 1.7 min (336 k-points) and 3.7 min (770 k-points) on 16 vCPUs (AMD EPYC).", "r²SCAN single point (18 atoms, 378 k-points, spin-polarised): 40 s on 16 vCPUs (AMD EPYC).", "Together these used 98 vCPU-minutes."]}}